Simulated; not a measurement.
{"formula": "Zn2SnO4", "space_group": "Cmmm", "property": "Seebeck coefficient against doping and temperature", "of": {"carriers": "holes"}, "method": {"name": "Boltzmann equation at a constant relaxation time, on HSE06's bands with spin–orbit coupling, as our own script fitted them to its levels and r²SCAN's", "program": "The DFT code and BoltzTraP2 26.3.1"}, "notes": ["BoltzTraP2 interpolated the bands from 343 k-points that symmetry leaves distinct, and misses further points near the edges by about 1 meV.", "Each mass is that of one parabolic band with as many holes and the same conductivity or Seebeck coefficient.", "While one sign of carrier conducts, the coefficient depends on how the relaxation time changes with energy, and not on its length. The second set of values has scattering in proportion to the density of states, which in doped crystals missed measurements by more, nearly always falling short, and sometimes had the wrong sign.", "Doping only moves the Fermi level in the static crystal's bands, which is crude at 10²¹ per cm³. Phonon drag and polarons are left out, and whether the crystal can be so doped or so heated isn't calculated.", "The remaining notes are on the crystal's structure and ground state.", "The gap of an oxide of Zn, Cd, In or tetravalent Sn in r²SCAN is often half the real one."], "caution": "Some of these results are doubtful; see the notes after them.", "values": {"net_doping_per_cm3": [1e+18, 1e+19, 1e+20, 1e+21], "seebeck_coefficient_microvolt_per_K": {"300 K": [748, 550, 352, 159], "600 K": [808, 610, 412, 213], "900 K": [837, 638, 440, 240]}, "seebeck_coefficient_with_scattering_by_density_of_states_microvolt_per_K": {"300 K": [726, 528, 331, 147], "600 K": [801, 603, 405, 210], "900 K": [836, 638, 439, 242]}, "seebeck_coefficient_by_axis_microvolt_per_K": {"a": {"300 K": [748, 550, 352, 160], "600 K": [810, 611, 413, 215], "900 K": [838, 640, 441, 242]}, "b": {"300 K": [730, 532, 335, 146], "600 K": [795, 597, 399, 202], "900 K": [827, 630, 431, 233]}, "c": {"300 K": [752, 553, 354, 150], "600 K": [788, 590, 391, 189], "900 K": [816, 619, 420, 221]}}, "conductivity_over_relaxation_time_1e18_per_ohm_m_s": {"300 K": [0.012, 0.12, 1.2, 12], "600 K": [0.011, 0.11, 1.1, 11], "900 K": [0.011, 0.11, 1.1, 11]}, "conductivity_over_relaxation_time_by_axis_1e18_per_ohm_m_s": {"a": {"300 K": [0.032, 0.32, 3.2, 32], "600 K": [0.032, 0.32, 3.2, 32], "900 K": [0.031, 0.31, 3.1, 30]}, "b": {"300 K": [0.0012, 0.012, 0.11, 1.1], "600 K": [0.001, 0.01, 0.1, 0.97], "900 K": [0.00092, 0.0092, 0.092, 0.89]}, "c": {"300 K": [0.0017, 0.017, 0.17, 1.8], "600 K": [0.0016, 0.016, 0.15, 1.5], "900 K": [0.0013, 0.013, 0.13, 1.3]}}, "fermi_level_below_the_valence_band_top_eV": {"300 K": [-0.17, -0.11, -0.04, 0.03], "600 K": [-0.37, -0.26, -0.13, 0.0], "900 K": [-0.6, -0.42, -0.24, -0.05]}, "conductivity_mass_in_electron_masses": {"300 K": [2.4, 2.4, 2.4, 2.4], "600 K": [2.5, 2.5, 2.5, 2.5], "900 K": [2.6, 2.6, 2.6, 2.6]}, "seebeck_mass_in_electron_masses": {"300 K": [7.2, 7.2, 7.1, 6.6], "600 K": [5.7, 5.7, 5.7, 5.4], "900 K": [4.8, 4.8, 4.7, 4.5]}, "highest_power_factor_over_relaxation_time_1e10_W_per_m_K2_s": {"300 K": 29, "600 K": 52, "900 K": 63}, "doping_at_that_power_factor_per_cm3": {"300 K": 1e+21, "600 K": 1e+21, "900 K": 1e+21}, "seebeck_coefficient_at_that_power_factor_microvolt_per_K": {"300 K": 159, "600 K": 213, "900 K": 240}, "gap_of_these_bands_eV": 2.49}, "structure": {"cell": {"a": 5.701, "b": 8.912, "c": 3.222}, "sites": [["Zn", "4i", 0, 0.163, 0], ["Sn", "2c", 0.5, 0, 0.5], ["O", "4g", 0.2533, 0, 0], ["O", "4j", 0, 0.2759, 0.5]], "relaxed_in": "r²SCAN", "starting_structure": "a guess, made by putting other elements into another crystal's structure, and relaxing or resizing it with learned potentials"}, "ground_state": {"method": "r²SCAN", "program": "dft", "energy_above_hull_meV_per_atom": 51, "magnetic_order": "none"}, "notes_on_the_results": {"notes": ["The bands are r²SCAN's, corrected by a fit to HSE06's own levels at 63 k-points. Near the edges the fit misses a point that is left out of it by about 2 meV, on average.", "The bands have a gap of 2.49 eV, against a gap of 1.33 eV in r²SCAN with spin–orbit coupling.", "Within 0.3 eV of their top, the valence bands have maxima at the zone-boundary point k = (0, 0, 0.5) (one valley). Here k is in the reciprocal axes of the conventional cell. Valleys with a barrier of under 15 meV between them count as one.", "The values without an axis are for grains of all orientations side by side. It can conduct under 5% as well along b and along c as it does at best, so the coefficient there is of little use.", "The highest power factor is sought among the dopings of 10¹⁷ to 10²¹ per cm³ that give the coefficient the carriers' own sign, and leave the Fermi level within 0.5 eV of the gap. At 300, 600 and 900 K it is still rising at one of those limits.", "The remaining notes are on the crystal's structure and ground state.", "Another structure of this formula, one from the Materials Project in space group Imma, lies 32 meV per atom below the crystal."], "on_the_method": {"known_error": "In our only tests with gaps over 1 eV in r²SCAN, on three oxides and TiCoSb, whose gaps reach 2.2 eV, it fell short of all 14 measured coefficients, typically by a third."}}, "run_times": {"this_property": ["r²SCAN+SOC single point with band energies, 2 runs (7 atoms, 120 k-points): 10 s (bands at 92 k-points) and 19 s (bands at 222 k-points) on 16 vCPUs (AMD EPYC).", "r²SCAN+SOC single point with band energies, 4 runs (7 atoms, 120 k-points): from 12 s (bands at 24 k-points) to 16 s (bands at 40 k-points) on 4 vCPUs (AMD EPYC), summing to 52 s.", "Gaussian-process model of a hybrid's correction to the bands, 3 runs: 1 to 2 s each on 4 vCPUs (Intel Xeon), summing to 5 s.", "HSE06+SOC single point with band energies, 2 runs (7 atoms, 90 k-points, light settings): 53 s (bands at 22 k-points) and 65 s (bands at 17 k-points) on 16 vCPUs (AMD EPYC).", "BoltzTraP2, band interpolation and Boltzmann transport (7 atoms, 7 bands, 343 irreducible k-points): 9 s on 4 vCPUs (Intel Xeon).", "BoltzTraP2, band interpolation and search for valleys (7 atoms, 7 bands, 343 irreducible k-points): 4 s on 4 vCPUs (Intel Xeon).", "Together these used 44 vCPU-minutes."]}}